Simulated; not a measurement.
{"formula": "EuMnO3", "space_group": "Pnma", "property": "the elastic constants, and the bulk, shear and Young's moduli, in a hybrid", "method": {"name": "small strains in a hybrid, starting from the crystal as relaxed in PBE0", "program": "dft", "run_in": "PBE0", "as_run": ["The DFT code strained the relaxed crystal in PBE0. Its stresses aren't corrected for its coarse k-mesh, since we make no such correction for a magnetic insulator."], "by_quantity": ["bulk modulus: PBE0, Hill's mean"], "in_general": "The crystal is strained slightly along each independent direction, in the hybrid that relaxed it and its own magnetic order. Each cell's atoms are relaxed on a coarse k-mesh, and r²SCAN's change of stress on a fine one corrects for that, except in a magnetic or correlated insulator, or where a strain nearly closes r²SCAN's gap. The moduli are Hill's means at 0 K. The DFT code relaxes the crystal and each strained cell's atoms, and gives the stresses. Our own scripts combine them and fit the constants."}, "notes": ["The DFT code strained the relaxed crystal in PBE0. Its stresses aren't corrected for its coarse k-mesh, since we make no such correction for a magnetic insulator."], "values": {"bulk_modulus_in_GPa": 156, "shear_modulus_in_GPa": 77, "Young's_modulus_in_GPa": 199}, "structure": {"cell": {"a": 5.907, "b": 7.394, "c": 5.363}, "sites": [["Eu", "4c", 0.0777, 0.25, 0.4896], ["Mn", "4a", 0, 0, 0], ["O", "4c", 0.4662, 0.25, 0.6005], ["O", "8d", 0.1686, 0.5472, 0.7066]], "relaxed_in": "PBE0", "starting_structure": "a measured one from the Crystallography Open Database"}, "notes_on_the_results": {"notes": ["Elastic constants in GPa (atoms relaxed under strains of about 1%, x along a and y in the plane of a and b): C₁₁ = 185, C₁₂ = 134, C₁₃ = 91.2, C₂₂ = 324, C₂₃ = 124, C₃₃ = 258, C₄₄ = 98.9, C₅₅ = 71.1, C₆₆ = 89.4.", "A polycrystal, by Hill's mean: bulk modulus 156 GPa, shear modulus 77.3 GPa, Young's modulus 199 GPa, Poisson's ratio 0.29."]}, "run_times": {"this_calculation": ["PBE0 relaxation in a fixed cell for the elastic constants, 7 runs (20 atoms, 64 k-points, spin-polarised): from 2.5 min (3 steps) to 4.8 min (4 steps) on 16 vCPUs (AMD EPYC), summing to 26 min."]}}